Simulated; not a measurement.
{"formula": "Al5C3N", "space_group": "P6_3mc", "property": "Raman spectrum", "method": {"name": "harmonic modes at Γ, from force constants, Born charges and Raman tensors by perturbation theory in r²SCAN, with Placzek's formula for a powder's areas at 532 nm and 300 K, off resonance", "program": "The DFT code, with our own scripts for the modes, their symmetries and their areas", "known_error": "In our tests on 40 insulators, half of 110 measured Raman lines were met within 1.4%, and nine in ten within 7%; the line of largest area was the one that is measured strongest in 8 of 10 crystals (whose spectra we took from memory), and no efficiency was set against a measured one."}, "notes": ["Strongest means of largest area. Widths aren't calculated, and a narrow line may stand taller.", "Only a few kinds of bond are examined in naming a mode's motion, so it may also stretch others.", "The remaining notes are on the crystal's structure and ground state.", "A real form can lie above another if it is made at high pressure or temperature. DFT can also misrank two forms, as r²SCAN puts rutile above anatase, and hcp Co above bcc.", "The gap in r²SCAN is typically 20 to 30% too narrow, by our tests."], "caution": "Some of these results are doubtful; see the notes after them.", "values": {"lines_allowed_by_symmetry": 25, "strongest_line_cm-1": 892, "strongest_line_percent_of_area": 57, "strongest_line_efficiency_1e-9_per_cm_per_sr": 1000, "total_efficiency_1e-9_per_cm_per_sr": 1800, "lines": [{"frequency_cm-1": 85, "symmetry": "E2", "area_percent_of_strongest": 1, "kinetic_energy_and_motion": "Al 72%, C 23%"}, {"frequency_cm-1": 95, "symmetry": "E2", "area_percent_of_strongest": "<1", "kinetic_energy_and_motion": "Al 77%"}, {"frequency_cm-1": 148, "symmetry": "E1", "area_percent_of_strongest": "<1", "kinetic_energy_and_motion": "Al 78%, C 22%"}, {"frequency_cm-1": 183, "symmetry": "E1", "area_percent_of_strongest": 6, "kinetic_energy_and_motion": "Al 74%, N 21%"}, {"frequency_cm-1": 202, "symmetry": "E2", "area_percent_of_strongest": "<1", "kinetic_energy_and_motion": "Al 75%, N 16%"}, {"frequency_cm-1": 272, "symmetry": "E2", "area_percent_of_strongest": "<1", "kinetic_energy_and_motion": "Al 87%"}, {"frequency_cm-1": 279, "symmetry": "E1", "area_percent_of_strongest": 4, "kinetic_energy_and_motion": "Al 90%"}, {"frequency_cm-1": 280, "symmetry": "A1", "area_percent_of_strongest": 4, "kinetic_energy_and_motion": "Al 76%, C 20%"}, {"frequency_cm-1": 287, "symmetry": "E1", "area_percent_of_strongest": 2, "kinetic_energy_and_motion": "Al 77%, C 23%"}, {"frequency_cm-1": 291, "symmetry": "E2", "area_percent_of_strongest": "<1", "kinetic_energy_and_motion": "Al 80%, C 19%"}, {"frequency_cm-1": 328, "symmetry": "A1", "area_percent_of_strongest": "<1", "kinetic_energy_and_motion": "Al 81%"}, {"frequency_cm-1": 418, "symmetry": "A1", "area_percent_of_strongest": 5, "kinetic_energy_and_motion": "Al 87%"}, {"frequency_cm-1": 473, "symmetry": "E1", "area_percent_of_strongest": 2, "kinetic_energy_and_motion": "C 46%, N 27%, Al 27%; stretches Al–C"}, {"frequency_cm-1": 473, "symmetry": "E2", "area_percent_of_strongest": "<1", "kinetic_energy_and_motion": "C 46%, N 27%, Al 27%; stretches Al–C"}, {"frequency_cm-1": 478, "symmetry": "E2", "area_percent_of_strongest": 3, "kinetic_energy_and_motion": "N 42%, C 35%, Al 23%; stretches Al–N and Al–C"}, {"frequency_cm-1": 478, "symmetry": "E1", "area_percent_of_strongest": 2, "kinetic_energy_and_motion": "N 42%, C 35%, Al 23%; stretches Al–N and Al–C"}, {"frequency_cm-1": 549, "symmetry": "A1", "area_percent_of_strongest": 30, "kinetic_energy_and_motion": "Al 88%"}, {"frequency_cm-1": 589, "symmetry": "A1", "area_percent_of_strongest": "<1", "kinetic_energy_and_motion": "C 68%, Al 32%; stretches Al–C"}, {"frequency_cm-1": 719, "symmetry": "A1", "area_percent_of_strongest": 11, "kinetic_energy_and_motion": "C 47%, N 35%, Al 17%; stretches Al–C"}, {"frequency_cm-1": 753, "symmetry": "E2", "area_percent_of_strongest": 2, "kinetic_energy_and_motion": "C 70%, Al 30%; stretches Al–C"}, {"frequency_cm-1": 753, "symmetry": "E1", "area_percent_of_strongest": 1, "kinetic_energy_and_motion": "C 70%, Al 30%; stretches Al–C"}, {"frequency_cm-1": 797, "symmetry": "E2", "area_percent_of_strongest": 1, "kinetic_energy_and_motion": "C 71%, Al 29%; stretches Al–C"}, {"frequency_cm-1": 797, "symmetry": "E1", "area_percent_of_strongest": "<1", "kinetic_energy_and_motion": "C 71%, Al 29%; stretches Al–C"}, {"frequency_cm-1": 833, "symmetry": "A1", "area_percent_of_strongest": "<1", "kinetic_energy_and_motion": "C 56%, N 25%, Al 19%; stretches Al–C"}, {"frequency_cm-1": 892, "symmetry": "A1", "area_percent_of_strongest": 100, "kinetic_energy_and_motion": "C 62%, Al 27%; stretches Al–C"}], "optical_modes_by_where_symmetry_allows_them": {"Raman": "9E2", "Raman and infrared": "8A1 + 8E1", "neither Raman nor infrared": "9B1"}, "mean_electronic_permittivity": 6.48}, "structure": {"cell": {"a": 3.289, "c": 21.682}, "sites": [["Al", "2a", 0, 0, 0], ["Al", "2a", 0, 0, 0.1883], ["Al", "2b", "1/3", "2/3", 0.0846], ["Al", "2b", "1/3", "2/3", 0.3028], ["Al", "2b", "1/3", "2/3", 0.8946], ["C", "2a", 0, 0, 0.0985], ["C", "2a", 0, 0, 0.3455], ["C", "2b", "1/3", "2/3", 0.9817], ["N", "2b", "1/3", "2/3", 0.218]], "relaxed_in": "r²SCAN", "starting_structure": "a measured one from the Crystallography Open Database"}, "ground_state": {"method": "r²SCAN", "program": "dft", "energy_above_hull_meV_per_atom": 55, "magnetic_order": "none"}, "notes_on_the_results": {"notes": ["In the vibration at 892 cm⁻¹, with the largest move of an atom taken as 0.1 Å, the first-order changes of length include −0.02 to +0.06 Å for Al–N (1.84 to 2.01 Å long, and changing most at 1.84) and −0.10 to +0.14 Å for Al–C (1.89 to 2.23 Å long, and changing most at 1.89).", "For the three strongest lines, the sites with at least 15% of the kinetic energy are: C3 (55%) and Al5 (17%) in the A1 line at 892 cm⁻¹; Al5 (29%), Al4 (25%) and Al2 (20%) in the A1 line at 549 cm⁻¹; N (35%) and C3 (24%) in the A1 line at 719 cm⁻¹. An element's sites are numbered in the structure's order.", "With a least direct gap of only 1.93 eV in r²SCAN, the Raman strengths are rough, and in our test a gap of 1.2 eV gave ZnO the wrong strongest line. They grow fast as a gap narrows, so any error in the gap shows in them, and a laser of 2.33 eV that is near the real gap, or above it, gives other strengths, by resonance.", "Polar modes are given at their transverse frequencies, with only the Raman area that is scattered within about 15 cm⁻¹ of those. Their longitudinal and oblique waves scatter at other frequencies, up to 898 cm⁻¹, and are left out of the lines, the total and the shares.", "A separate calculation of its harmonic spectrum, by frozen waves, found no imaginary mode at its own wavevectors.", "The remaining notes are on the crystal's structure and ground state.", "Another structure of this formula, one from the Materials Project in space group P6_3/mmc, lies 9 meV per atom below the crystal."]}, "run_times": {"this_property": ["r²SCAN DFPT Γ-point phonons, permittivity and Born charges with their ground state (18 atoms, 128 k-points, further k-points of its own for the field's response): 39 s on 16 vCPUs (AMD EPYC).", "r²SCAN DFPT Raman tensors and χ⁽²⁾ with their ground state (18 atoms, 98 k-points, 338-point k-mesh for the density and further k-points of its own for the field's response): 70 s on 16 vCPUs (AMD EPYC).", "Together these used 29 vCPU-minutes."]}}